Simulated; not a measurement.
{"formula": "C16H10BrNO4", "space_group": "P-1", "property": "electric field gradients and quadrupole couplings", "method": {"name": "r²SCAN+rVV10", "program": "dft", "known_error": "In our tests on 74 crystals, 83 quadrupole couplings of various elements lay typically 10% from the measured ones, and within 25% four times in five, though small ones can be far off."}, "notes": ["The gradients are for atoms at rest. Vzz is the tensor's principal value of largest size. A coupling is the size of eQVzz/h, for the isotope's tabulated quadrupole moment Q (Stone, IAEA, INDC(NDS)-0833, 2021). A site's number counts its element's sites in the structure's order.", "Our tests had no ²H, and no ¹⁴N in a molecule. Where water or a CH₃, NH₃ or NH₄ group turns, a measured coupling is an average, and can be far smaller.", "The remaining notes are on the crystal's structure and ground state.", "In a crystal of molecules, the gap in r²SCAN+rVV10 was typically 35 to 45% narrower than by G₀W₀ in our tests."], "caution": "Some of these results are doubtful; see the notes after them.", "structure": {"cell": {"a": 3.767, "b": 12.154, "c": 15.571, "alpha": 110.24, "beta": 94.63, "gamma": 91.64}, "sites": [["C", "2i", -0.0246, 0.4024, 0.2081], ["C", "2i", 0.0393, 0.7177, 0.8032], ["C", "2i", 0.1051, 0.1122, 0.7125], ["C", "2i", 0.0671, 0.1978, 0.1194], ["C", "2i", 0.1363, 0.5165, 0.711], ["C", "2i", 0.1062, 0.4324, 0.1361], ["C", "2i", 0.2357, 0.451, 0.6399], ["C", "2i", 0.1878, 0.2317, 0.0496], ["C", "2i", 0.2099, 0.3485, 0.0574], ["C", "2i", 0.3138, 0.3626, 0.4744], ["C", "2i", 0.3451, 0.9265, 0.662], ["C", "2i", 0.3447, 0.3596, 0.564], ["C", "2i", 0.4161, 0.8326, 0.4929], ["C", "2i", 0.4158, 0.2689, 0.4026], ["C", "2i", 0.4498, 0.8293, 0.5821], ["C", "2i", 0.4821, 0.2607, 0.5792], ["H", "2i", 0.0289, 0.8325, 0.3199], ["H", "2i", 0.0723, 0.9187, 0.2476], ["H", "2i", 0.0526, 0.1064, 0.1135], ["H", "2i", 0.1416, 0.7452, 0.7504], ["H", "2i", 0.2073, 0.4377, 0.4613], ["H", "2i", 0.336, 0.161, 0.758], ["H", "2i", 0.3087, 0.9081, 0.4805], ["H", "2i", 0.307, 0.3759, 0.0041], ["H", "2i", 0.3921, 0.2705, 0.3334], ["H", "2i", 0.4911, 0.7396, 0.3512], ["O", "2i", 0.0236, 0.6302, 0.2051], ["O", "2i", 0.2159, 0.0147, 0.6383], ["O", "2i", 0.3038, 0.5757, 0.0827], ["O", "2i", 0.3731, 0.9274, 0.7406], ["N", "2i", 0.1466, 0.5546, 0.1418], ["Br", "2i", 0.3201, 0.1177, 0.9418]], "relaxed_in": "r²SCAN+rVV10", "starting_structure": "a measured one from the Crystallography Open Database"}, "values": {"sites": {"C1": {"Vzz_1e21_V_per_m2": 1.91, "asymmetry": 0.76}, "C2": {"Vzz_1e21_V_per_m2": 2.91, "asymmetry": 0.32}, "C3": {"Vzz_1e21_V_per_m2": 5.04, "asymmetry": 0.06}, "C4": {"Vzz_1e21_V_per_m2": 3.34, "asymmetry": 0.23}, "C5": {"Vzz_1e21_V_per_m2": -2.12, "asymmetry": 0.12}, "C6": {"Vzz_1e21_V_per_m2": -2.59, "asymmetry": 0.93}, "C7": {"Vzz_1e21_V_per_m2": -2.22, "asymmetry": 0.59}, "C8": {"Vzz_1e21_V_per_m2": -3.23, "asymmetry": 0.36}, "C9": {"Vzz_1e21_V_per_m2": 3.11, "asymmetry": 0.38}, "C10": {"Vzz_1e21_V_per_m2": 2.87, "asymmetry": 0.21}, "C11": {"Vzz_1e21_V_per_m2": -3.35, "asymmetry": 0.92}, "C12": {"Vzz_1e21_V_per_m2": 2.31, "asymmetry": 0.83}, "C13": {"Vzz_1e21_V_per_m2": 3.3, "asymmetry": 0.11}, "C14": {"Vzz_1e21_V_per_m2": 3.33, "asymmetry": 0.09}, "C15": {"Vzz_1e21_V_per_m2": 2.16, "asymmetry": 0.71}, "C16": {"Vzz_1e21_V_per_m2": 2.9, "asymmetry": 0.23}, "H1": {"Vzz_1e21_V_per_m2": 2.85, "asymmetry": 0.08, "isotope": "2H", "quadrupole_coupling_size_MHz": 0.197, "highest_NQR_line_MHz": 0.151}, "H2": {"Vzz_1e21_V_per_m2": 2.71, "asymmetry": 0.09, "isotope": "2H", "quadrupole_coupling_size_MHz": 0.187, "highest_NQR_line_MHz": 0.145}, "H3": {"Vzz_1e21_V_per_m2": 2.82, "asymmetry": 0.06, "isotope": "2H", "quadrupole_coupling_size_MHz": 0.195, "highest_NQR_line_MHz": 0.149}, "H4": {"Vzz_1e21_V_per_m2": 2.83, "asymmetry": 0.05, "isotope": "2H", "quadrupole_coupling_size_MHz": 0.196, "highest_NQR_line_MHz": 0.149}, "H5": {"Vzz_1e21_V_per_m2": 2.87, "asymmetry": 0.06, "isotope": "2H", "quadrupole_coupling_size_MHz": 0.198, "highest_NQR_line_MHz": 0.152}, "H6": {"Vzz_1e21_V_per_m2": 2.72, "asymmetry": 0.08, "isotope": "2H", "quadrupole_coupling_size_MHz": 0.188, "highest_NQR_line_MHz": 0.145}, "H7": {"Vzz_1e21_V_per_m2": 2.86, "asymmetry": 0.05, "isotope": "2H", "quadrupole_coupling_size_MHz": 0.197, "highest_NQR_line_MHz": 0.151}, "H8": {"Vzz_1e21_V_per_m2": 2.82, "asymmetry": 0.05, "isotope": "2H", "quadrupole_coupling_size_MHz": 0.195, "highest_NQR_line_MHz": 0.148}, "H9": {"Vzz_1e21_V_per_m2": 2.87, "asymmetry": 0.04, "isotope": "2H", "quadrupole_coupling_size_MHz": 0.199, "highest_NQR_line_MHz": 0.151}, "H10": {"Vzz_1e21_V_per_m2": 2.87, "asymmetry": 0.07, "isotope": "2H", "quadrupole_coupling_size_MHz": 0.198, "highest_NQR_line_MHz": 0.152}, "O1": {"Vzz_1e21_V_per_m2": -22.3, "asymmetry": 0.65, "isotope": "17O", "quadrupole_coupling_size_MHz": 13.8, "highest_NQR_line_MHz": 3.88}, "O2": {"Vzz_1e21_V_per_m2": 15.5, "asymmetry": 0.35, "isotope": "17O", "quadrupole_coupling_size_MHz": 9.57, "highest_NQR_line_MHz": 2.8}, "O3": {"Vzz_1e21_V_per_m2": -22.2, "asymmetry": 0.68, "isotope": "17O", "quadrupole_coupling_size_MHz": 13.7, "highest_NQR_line_MHz": 3.83}, "O4": {"Vzz_1e21_V_per_m2": -14.8, "asymmetry": 0.03, "isotope": "17O", "quadrupole_coupling_size_MHz": 9.14, "highest_NQR_line_MHz": 2.74}, "N": {"Vzz_1e21_V_per_m2": -2.09, "asymmetry": 0.16, "isotope": "14N", "quadrupole_coupling_size_MHz": 1.03, "highest_NQR_line_MHz": 0.816}, "Br": {"Vzz_1e21_V_per_m2": 77.1, "asymmetry": 0.11, "Vzz_axis": "towards a neighbouring C", "isotope": "79Br", "quadrupole_coupling_size_MHz": 576, "highest_NQR_line_MHz": 288}}}, "ground_state": {"method": "r²SCAN+rVV10", "program": "dft", "energy_above_hull_meV_per_atom": 417, "magnetic_order": "none"}, "notes_on_the_results": {"notes": ["By Löwdin's projections, Br's p orbital along the axis of Vzz holds 1.17 electrons, and the two across it 1.93 each on average. These counts move charge from anions to cations, so they compare only between sites with like neighbours, and to about 0.03 electron. In our tests such counts followed large changes of a gradient, but not always those of about 10%.", "Where the asymmetry is near 1, Vzz's sign and axis say little.", "The remaining notes are on the crystal's structure and ground state.", "Its volume ends 7% smaller than in the measured structure from which it began. The calculation leaves out thermal and zero-point expansion."]}, "run_times": {"this_property": ["r²SCAN+rVV10 single point with electric field gradients (64 atoms, 72 k-points): 25 s on 16 vCPUs (AMD EPYC).", "r²SCAN+rVV10 single point (64 atoms, 72 k-points): 69 s on 16 vCPUs (Intel Xeon).", "Together these used 25 vCPU-minutes."]}}